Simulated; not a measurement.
{"material": "amorphous SiO₂/largely crystalline HfO₂ with an oxide layer of 75% Mo and 25% In", "family": "dipole layers between amorphous silica and largely crystalline hafnia", "design": {"dopant": "Mo", "codopant": "In", "share": 25}, "added_cations_1e14_per_cm2": {"In": 1.81, "Mo": 5.44}, "method": "Learned potentials made this structure. NEP89 quenched the two films, and PET-MAD relaxed them, and then, with every mass set to 25 u, melted the middle of the stack at 5000 K, held it at 3200 K for 4.5 ps, cooled it to 1400 K in 9 ps and then to 100 K, and relaxed it. r²SCAN at 500 eV (PAW, Γ point, dipole correction) then relaxed it for up to 12 steps, towards 0.12 eV/Å. Atoms tagged 0 stayed where the potentials put them, and those tagged 2 moved as one body. The undoped stacks' and crystalline oxides' values were calculated beforehand in the DFT code, with the same PAW files. A threshold shift is the vacuum step of a blank, which is the same stack with a layer of HfO₂, less this stack's.", "check_against_measurements": "This method missed its check: for six elements, differences between mean shifts were 0.32 V off, where 0.25 was allowed and predicting no change gives 0.44. That supports a large change's direction, and not its size. The other quantities are unchecked. No measured shift was compared for In. No measured shift was compared for Mo.", "limits": "There is no silicon channel, gate metal or fixed charge, and the layer was put at the interface by hand. The potentials have no explicit long-range electrostatics. PET-MAD's energies favour large dipoles more than r²SCAN's do, so it probably exaggerates differences between layers. The slab's free faces can set its gap. The melt's height is fixed by an assumed volume for each oxide, which the added thickness mostly repeats.", "note": "This is one small glass. Its step scatters from glass to glass by 0.6 to 1.2 V, depending on the layer, so only the mean of many is a prediction. A state's shares are as the DFT code divides it among the atoms, and another division would give other shares.", "zero_of_the_shifts": "The blank only adds HfO₂ to HfO₂, which should shift nothing, yet its vacuum step lies 0.26 ± 0.05 V from that of the stack with no layer, for an unknown cause. So the zero of these shifts is unsure by about that much, and those from the blank were mostly more negative than the measured ones.", "threshold_shift_of_all_cells_V": {"mean": -0.289, "standard_error": 0.073, "cells": 125, "mean_from_the_stack_with_no_layer": -0.028}, "r2SCAN": {"vacuum_step_hafnia_less_silica_eV": -0.173, "slab_gap_eV": 2.287, "highest_filled_state_shares": {"O": 0.97, "Si": 0.01, "Hf": 0.0, "Mo": 0.02, "In": 0.0}, "lowest_empty_state_shares": {"O": 0.39, "Si": 0.02, "Hf": 0.0, "Mo": 0.56, "In": 0.03}, "threshold_shift_V": -1.222, "largest_force_left_eV_per_angstrom": 0.097, "dopants": {"In": {"effective_coordination_number": 5.08, "oxygen_bond_angstrom": 2.131, "share_of_its_oxygens_on_Si": 0.18, "share_of_its_oxygens_on_Hf": 0.09}, "Mo": {"effective_coordination_number": 4.1, "oxygen_bond_angstrom": 1.8, "share_of_its_oxygens_on_Si": 0.27, "share_of_its_oxygens_on_Hf": 0.27}}, "Si_O_Si_bridges": 43, "oxygens_on_one_Si": 9, "O_O_bonds": 0}, "structure_from_the_learned_potentials": {"cell_angstrom": [10.5, 10.5, 30.0], "elements": "O O Si O Si O O O O O Si Si O O O O O O O Si O O Si O O O O O Si O O O O Si O Si O Si O O Si O O O Si O O O Si O Si Si Si Si Si O O O O O O O O O Si Si Si Si O Si O Si O O O Hf O O O O O O O Hf Hf O O O O O Hf Hf O O O O O O Hf Hf O O Hf O Hf O O Hf Hf O Hf Hf O O Hf O Hf O O Hf O O O O O O Hf O Hf O O Hf O O O Hf O Hf Hf O O Hf Hf O O Mo O Mo O O O Mo O O Mo O Mo O O O O Mo O O In O O O In O O O O", "tags": "11101100100001111100010011001010101110101001101101000000001100000111111121221212111222211121221111211111122112211222122221212222112211121122211211111111111111111111111111111", "positions_angstrom": [[7.424, 8.367, 17.328], [10.257, 3.85, 9.102], [2.172, 0.504, 9.299], [2.556, 7.418, 8.528], [0.045, 2.715, 10.222], [7.774, 0.686, 12.558], [2.048, 0.667, 7.7], [3.734, 3.728, 5.767], [0.688, 5.739, 12.11], [0.396, 8.59, 7.483], [4.088, 7.032, 8.177], [5.14, 9.681, 6.648], [4.251, 5.845, 7.09], [0.546, 3.312, 11.59], [4.785, 0.291, 12.067], [7.13, 3.359, 12.227], [0.548, 7.258, 9.983], [6.919, 6.695, 14.103], [7.866, 5.01, 7.378], [4.957, 4.532, 6.451], [5.914, 10.472, 7.85], [8.261, 10.481, 9.124], [1.022, 4.642, 8.341], [4.654, 8.32, 7.387], [6.311, 1.463, 10.188], [6.024, 9.413, 10.017], [7.579, 8.41, 7.679], [7.849, 2.363, 8.117], [8.26, 2.188, 12.316], [9.134, 9.117, 5.606], [8.554, 4.261, 16.498], [1.551, 3.405, 7.429], [7.134, 4.196, 9.759], [1.189, 8.236, 8.831], [7.853, 8.526, 12.365], [6.944, 7.189, 12.594], [10.082, 10.024, 12.941], [7.139, 3.821, 8.197], [2.963, 6.682, 11.34], [9.204, 5.132, 5.235], [1.517, 6.201, 10.787], [6.347, 9.361, 5.573], [3.873, 10.435, 5.975], [1.903, 5.088, 9.615], [8.503, 9.801, 13.127], [7.524, 7.031, 5.492], [5.426, 7.466, 12.026], [1.086, 1.597, 9.808], [2.306, 0.413, 6.117], [3.748, 0.587, 9.726], [7.704, 5.474, 5.829], [7.001, 9.549, 8.673], [0.225, 5.644, 5.622], [2.143, 3.384, 5.887], [7.676, 8.526, 6.053], [5.615, 3.677, 7.668], [6.231, 4.824, 5.423], [2.024, 1.841, 5.384], [4.876, 6.704, 9.528], [8.92, 2.089, 10.615], [0.423, 7.21, 5.166], [0.58, 5.734, 7.216], [1.295, 9.807, 5.451], [1.266, 4.502, 5.058], [0.193, 8.676, 5.891], [4.549, 6.47, 11.118], [6.698, 4.614, 11.246], [7.765, 1.476, 9.472], [7.522, 5.95, 11.649], [3.522, 0.545, 13.103], [3.719, 1.835, 14.049], [5.17, 0.271, 10.501], [9.165, 6.914, 23.107], [2.128, 2.684, 19.256], [7.416, 9.666, 24.881], [5.668, 8.378, 24.501], [2.13, 0.22, 19.255], [2.17, 4.394, 22.918], [5.639, 7.961, 19.311], [3.92, 1.984, 24.94], [8.977, 5.315, 19.178], [5.638, 0.254, 19.324], [9.402, 2.671, 13.3], [9.172, 3.135, 24.506], [0.417, 0.55, 23.407], [5.674, 4.386, 22.921], [0.421, 1.984, 24.934], [9.222, 0.329, 19.443], [0.476, 0.278, 21.296], [5.928, 2.541, 18.468], [9.166, 8.378, 24.5], [9.191, 9.319, 20.818], [3.913, 9.668, 24.875], [7.417, 7.226, 24.928], [4.136, 2.974, 20.678], [3.873, 0.294, 21.197], [3.977, 5.479, 21.269], [7.415, 8.254, 21.031], [7.417, 5.795, 23.401], [7.407, 1.375, 19.493], [7.377, 0.272, 21.253], [2.199, 5.458, 19.433], [5.617, 9.369, 20.812], [0.407, 2.979, 21.084], [2.172, 9.353, 20.795], [3.915, 7.228, 24.927], [3.917, 4.423, 24.873], [2.257, 4.063, 20.78], [0.492, 1.491, 19.68], [0.413, 9.669, 24.872], [3.916, 5.797, 23.401], [7.37, 6.877, 19.538], [7.454, 5.566, 21.245], [7.422, 1.982, 24.942], [3.918, 0.55, 23.413], [0.419, 4.425, 24.869], [3.89, 6.799, 19.529], [5.671, 9.636, 22.923], [2.168, 6.916, 23.103], [5.672, 3.132, 24.508], [2.17, 1.664, 23.119], [3.937, 1.595, 17.152], [5.667, 6.91, 23.111], [8.09, 9.655, 14.691], [2.165, 9.64, 22.917], [9.17, 4.389, 22.918], [2.17, 3.136, 24.503], [5.671, 1.661, 23.126], [3.836, 1.44, 19.35], [7.406, 3.002, 20.738], [9.168, 1.664, 23.122], [7.419, 0.547, 23.414], [0.312, 5.534, 21.198], [3.176, 9.73, 14.067], [9.469, 2.876, 18.999], [2.166, 8.38, 24.497], [3.884, 8.234, 21.058], [5.718, 4.248, 20.786], [0.417, 5.799, 23.396], [7.422, 4.422, 24.876], [9.162, 9.639, 22.921], [9.175, 4.139, 20.804], [0.482, 6.784, 19.557], [0.418, 7.229, 24.923], [7.611, 0.997, 17.415], [1.267, 9.959, 13.97], [1.255, 3.907, 14.316], [0.064, 4.295, 13.164], [1.56, 9.563, 9.653], [5.794, 5.32, 16.309], [0.558, 3.037, 16.874], [5.773, 1.689, 16.708], [3.673, 6.274, 14.62], [3.702, 6.814, 17.473], [8.019, 9.78, 16.539], [6.284, 2.826, 15.484], [9.932, 4.184, 17.568], [2.044, 0.471, 12.376], [9.656, 9.794, 16.916], [0.947, 8.425, 14.6], [5.918, 0.107, 15.986], [4.042, 5.653, 16.152], [1.111, 0.723, 15.218], [9.213, 7.857, 19.31], [2.431, 2.356, 15.601], [9.26, 5.108, 13.998], [0.426, 8.249, 21.09], [2.112, 7.951, 19.273], [7.292, 4.928, 14.988], [0.313, 5.71, 17.552], [5.111, 4.941, 11.393], [5.706, 5.488, 19.276], [3.156, 4.121, 16.398]]}, "structure_after_r2SCAN": {"cell_angstrom": [10.5, 10.5, 30.0], "elements": "O O Si O Si O O O O O Si Si O O O O O O O Si O O Si O O O O O Si O O O O Si O Si O Si O O Si O O O Si O O O Si O Si Si Si Si Si O O O O O O O O O Si Si Si Si O Si O Si O O O Hf O O O O O O O Hf Hf O O O O O Hf Hf O O O O O O Hf Hf O O Hf O Hf O O Hf Hf O Hf Hf O O Hf O Hf O O Hf O O O O O O Hf O Hf O O Hf O O O Hf O Hf Hf O O Hf Hf O O Mo O Mo O O O Mo O O Mo O Mo O O O O Mo O O In O O O In O O O O", "tags": "11101100100001111100010011001010101110101001101101000000001100000111111121221212111222211121221111211111122112211222122221212222112211121122211211111111111111111111111111111", "positions_angstrom": [[7.609, 8.451, 17.376], [10.262, 3.848, 9.089], [2.191, 0.503, 9.3], [2.556, 7.418, 8.528], [0.067, 2.716, 10.21], [7.871, 0.689, 12.572], [2.048, 0.667, 7.7], [3.734, 3.728, 5.767], [0.771, 5.76, 12.092], [0.396, 8.59, 7.483], [4.088, 7.032, 8.177], [5.14, 9.681, 6.648], [4.251, 5.845, 7.09], [0.59, 3.344, 11.547], [4.826, 0.352, 12.065], [7.205, 3.359, 12.189], [0.567, 7.255, 9.98], [7.063, 6.747, 14.029], [7.866, 5.01, 7.378], [4.957, 4.532, 6.451], [5.914, 10.472, 7.85], [8.266, 10.485, 9.108], [1.022, 4.642, 8.341], [4.654, 8.32, 7.387], [6.335, 1.473, 10.179], [6.033, 9.426, 10.017], [7.579, 8.41, 7.679], [7.849, 2.363, 8.117], [8.328, 2.196, 12.335], [9.134, 9.117, 5.606], [8.822, 4.671, 16.521], [1.551, 3.405, 7.429], [7.152, 4.202, 9.748], [1.189, 8.236, 8.831], [8.014, 8.546, 12.267], [7.073, 7.23, 12.524], [10.189, 10.076, 13.048], [7.139, 3.821, 8.197], [3.035, 6.703, 11.307], [9.204, 5.132, 5.235], [1.58, 6.221, 10.77], [6.347, 9.361, 5.573], [3.873, 10.435, 5.975], [1.924, 5.095, 9.595], [8.613, 9.795, 13.128], [7.524, 7.031, 5.492], [5.545, 7.501, 11.965], [1.104, 1.595, 9.796], [2.306, 0.413, 6.117], [3.767, 0.586, 9.715], [7.704, 5.474, 5.829], [7.001, 9.549, 8.673], [0.225, 5.644, 5.622], [2.143, 3.384, 5.887], [7.676, 8.526, 6.053], [5.615, 3.677, 7.668], [6.231, 4.824, 5.423], [2.024, 1.841, 5.384], [4.913, 6.704, 9.504], [8.958, 2.087, 10.602], [0.423, 7.21, 5.166], [0.58, 5.734, 7.216], [1.295, 9.807, 5.451], [1.266, 4.502, 5.058], [0.193, 8.676, 5.891], [4.629, 6.494, 11.108], [6.765, 4.629, 11.245], [7.791, 1.481, 9.476], [7.613, 5.965, 11.584], [3.611, 0.68, 13.138], [3.885, 1.99, 14.036], [5.191, 0.291, 10.504], [9.433, 7.334, 23.075], [2.387, 3.094, 19.234], [7.684, 10.087, 24.849], [5.936, 8.798, 24.469], [2.362, 0.615, 19.214], [2.438, 4.815, 22.885], [5.856, 8.456, 19.264], [4.188, 2.404, 24.908], [9.309, 5.744, 19.15], [5.9, 0.796, 19.308], [9.492, 2.696, 13.274], [9.44, 3.556, 24.473], [0.685, 0.971, 23.374], [5.942, 4.806, 22.888], [0.689, 2.405, 24.902], [9.523, 0.722, 19.38], [0.737, 0.696, 21.263], [6.529, 2.995, 18.14], [9.434, 8.799, 24.467], [9.458, 9.739, 20.786], [4.181, 10.089, 24.843], [7.685, 7.647, 24.896], [4.471, 3.423, 20.511], [4.111, 0.732, 21.161], [4.241, 5.907, 21.232], [7.659, 8.7, 20.949], [7.685, 6.216, 23.369], [7.754, 1.806, 19.412], [7.669, 0.708, 21.196], [2.462, 5.863, 19.409], [5.879, 9.84, 20.769], [0.671, 3.408, 21.046], [2.419, 9.756, 20.774], [4.183, 7.649, 24.895], [4.185, 4.844, 24.841], [2.542, 4.482, 20.746], [0.742, 1.921, 19.655], [0.681, 10.09, 24.84], [4.184, 6.218, 23.369], [7.615, 7.364, 19.42], [7.743, 5.996, 21.208], [7.69, 2.402, 24.91], [4.186, 0.971, 23.381], [0.687, 4.845, 24.836], [4.152, 7.237, 19.502], [5.939, 10.057, 22.89], [2.436, 7.337, 23.071], [5.94, 3.553, 24.476], [2.438, 2.085, 23.087], [4.295, 1.931, 17.145], [5.935, 7.331, 23.079], [8.1, 9.532, 14.644], [2.433, 10.061, 22.885], [9.438, 4.81, 22.886], [2.438, 3.556, 24.471], [5.939, 2.082, 23.094], [4.032, 1.814, 19.325], [7.648, 3.442, 20.652], [9.436, 2.085, 23.089], [7.687, 0.968, 23.382], [0.578, 5.957, 21.177], [3.278, 9.894, 14.135], [9.688, 3.275, 18.985], [2.434, 8.801, 24.464], [4.149, 8.675, 21.039], [6.013, 4.723, 20.776], [0.685, 6.22, 23.363], [7.69, 4.843, 24.844], [9.43, 10.06, 22.888], [9.427, 4.575, 20.785], [0.734, 7.192, 19.535], [0.686, 7.649, 24.891], [7.819, 1.134, 17.376], [1.373, 10.124, 14.11], [1.397, 3.946, 14.252], [0.162, 4.314, 13.14], [1.577, 9.562, 9.65], [5.968, 5.566, 16.331], [0.803, 3.363, 16.9], [6.116, 1.986, 16.635], [3.939, 6.586, 14.592], [3.939, 7.149, 17.442], [8.054, 9.88, 16.467], [6.601, 3.04, 15.3], [10.213, 4.577, 17.56], [2.118, 0.616, 12.457], [9.705, 10.035, 16.725], [1.089, 8.629, 14.83], [6.219, 0.339, 15.914], [4.239, 5.959, 16.135], [1.304, 0.949, 15.305], [9.494, 8.298, 19.281], [2.65, 2.594, 15.609], [9.366, 5.136, 13.959], [0.689, 8.654, 21.072], [2.374, 8.363, 19.251], [7.442, 5.041, 15.018], [0.615, 6.085, 17.512], [5.183, 4.97, 11.409], [5.987, 5.955, 19.248], [3.347, 4.415, 16.312]]}, "run_times": ["melt and quench of 2 cells with the learned potential PET-MAD, 64 runs (173 atoms): 3,303 to 6,552 s each on 4 vCPUs (AMD EPYC).", "r²SCAN relaxation, 128 runs (173 atoms): 122 to 1,024 s each on 16 vCPUs (AMD EPYC, Intel Xeon).", "HSE06 single point, 3 runs (173 atoms): 577 to 1,211 s each on 16 vCPUs (AMD EPYC, Intel Xeon)."]}